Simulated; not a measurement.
{"fragment": "Cl", "formula": "Cl", "covered_by": "I*, 4 in the cell, or 2.9 a nm²", "face": "Al₃Ta(110)", "about": "Part of a network of reactions for the thermal atomic layer deposition of Al3Ta on itself. The slab was cut from the crystal at rev-vdW-DF2's lattice (a = 3.846, c = 8.550 Å), and is 8.1 Å thick, with its lowest 57% of atoms held and Al outermost. In rev-vdW-DF2 it had the lowest surface energy of 23 endings of 9 low-index faces that aren't polar, each in its smallest cell, at chemical potentials midway between those of the film's equilibria with its two neighbouring solids. In rev-vdW-DF2's tests of this slab with Cl, CO and an adatom, a finer k-mesh than the energies' moved an energy of adsorption by up to 0.01 eV (0.7%), a wider cell (where the site was the same) by 0.01 eV (0.6%), and more held layers by 0.04 eV (2.3%), where the percentages are of those energies' mean size.", "method": "Plane-wave PAW DFT in our DFT code. rev-vdW-DF2 made the structures and vibrations, from starts that learned potentials proposed, and r²SCAN+rVV10, optB88-vdW and RPBE are single points on those structures. optB88-vdW is close kin to rev-vdW-DF2, so their agreement shows little. RPBE has no dispersion, so it binds large fragments too weakly, to the slab and to each other. A star marks what is adsorbed. Energies are electronic, with no zero-point energy unless they say so. PET-MAD ran with D3 dispersion. The slab is Al66Ta18, with its lowest 48 atoms held, in a cell of 1.40 nm² by 25 Å, with a dipole correction. Its k-mesh is 2×2 shifted for structures and 3×3 for energies, which are extrapolated from a Gaussian smearing of 0.2 eV. Each energy had a search for lower electronic states. rev-vdW-DF2's also tested for a magnet, and the other methods have spin only where it found one. In a bond or a structure the slab's atoms are marked (s) and the layer's (l), and z is from the slab's highest atom under the layer alone. Atoms count as bonded within 1.22 times the sum of their covalent radii plus 0.1 Å, and hollows of different stacking aren't told apart. Wavenumbers are with the slab held still, so by the reduced mass the stretch of a bond to one of its atoms is too low, by up to about half where that atom is much the lighter. The layer is held still too, so the stretch of a heavy atom's bond to one of its light atoms can be several times too low. The layer's copies are spectators, and whatever the equation names is added to them. Every structure has that same count, which stay whole on the slab but are arranged anew, and its energy is taken against the layer alone, as its own search arranged it, which needn't be the lowest way. What is added can squeeze the spectators into the rest of a small cell, which can cost more than on a wide face at this coverage. Only a metal atom that is added, bare or in a complex, may bond to spectators, and not if one of its ligands is their like. Any other bond to one counts as another species, and so as another step. Whether such a layer would form, or last at a process's temperature, isn't tested here.", "the_layer_alone_in_rev-vdW-DF2": {"copies_by_their_bonds": {"I to 2 Al": 4}}, "known_errors": ["Against 9 binding energies of H, O and small molecules on Ru, Rh and Ir, derived from measurements, the mean absolute error was 0.33 eV (29% of the mean size) in rev-vdW-DF2, 0.49 (43%) in r²SCAN+rVV10, 0.33 (29%) in optB88-vdW and 0.29 (25%) in RPBE. In rev-vdW-DF2, all of them were too strong. RPBE's error is mostly that of NH₃ and two alkanes, which it binds too weakly or not at all. In rev-vdW-DF2, 7 differences between them of over 0.2 eV (0.61 on average) were 25% off, and 100% had the right sign. So rev-vdW-DF2 missed our pass mark (0.2 eV and 25%, with differences under 50% off and 85% right in sign). Trends between faces are barely tested. No measured case had a halogen, a precursor or a large ligand, or was on Mo or a compound.", "That check is of clean faces. Among spectators only two values were checked, water's binding among O on Ru and CO's barrier to burning among O on Rh (with 0.44 of a layer, against the measured 0.5), and the mean absolute error was 0.18 eV (20% of the mean size) in rev-vdW-DF2, 0.33 (37%) in r²SCAN+rVV10, 0.18 (21%) in optB88-vdW and 0.27 (30%) in RPBE. These are too few for a pass.", "A lower arrangement may exist. A fragment that is no step's reactant has seldom had such a start.", "Of 161 random states and tops on covered faces, a search twice as long from another seed found one lower by over 0.1 eV for 29 (18%), by 1.12 eV at most, and only a higher one for 25. It found one for 1 of the 2 that had none.", "In 14 random cases with no spin in the narrower cells, VASP's r²SCAN+rVV10 gave the saddles' heights over their two ends within 0.008 eV of this program's on average (1.0% of their mean size), and 0.04 eV at worst."], "search": "The learned potential PET-MAD relaxed 62 starts, and then 32 changes to the lowest. Some were set aside, as it bonded to a spectator (2 starts). Another learned potential relaxed the lowest again. DFT relaxed 4 of the proposed structures.", "reaction": "Cl(g) → Cl*", "its_energy_eV": {"covered": {"rev-vdW-DF2": -3.69, "r²SCAN+rVV10": -3.69, "optB88-vdW": -3.69, "RPBE": -3.27, "range": "0.42 eV, 12% of their mean size (0.00 eV without RPBE)", "signs": "agree"}, "clean": {"rev-vdW-DF2": -3.9, "r²SCAN+rVV10": -3.92, "optB88-vdW": -3.9, "RPBE": -3.54}}, "rise_from_the_clean_face_eV": {"rev-vdW-DF2": 0.21, "r²SCAN+rVV10": 0.23, "optB88-vdW": 0.21, "RPBE": 0.27, "range": "0.06 eV, 26% of their mean size (0.02 eV without RPBE)", "signs": "agree"}, "in_rev-vdW-DF2": {"bonded": "Cl to 2 Al", "bonded_on_the_clean_face": "Cl to 2 Al", "bonds_to_the_slab_Å": {"Cl1–Al(s)": [2.39, 2.39]}, "bader_charge_e": -0.87, "work_function_eV": {"the_layer_alone": 4.75, "with_it": 4.84}, "wavenumbers_cm-1": "86 103 230", "to_the_nearest_spectators_Å": ["Cl1–I(l) 3.97", "Cl1–I(l) 5.46", "Cl1–I(l) 6.76"], "structure_Å": "Cl1 0.00 0.00 1.95; Al(s) -1.37 -0.21 0.00; Al(s) 1.37 -0.21 0.00; I(l) 0.00 3.94 2.41; I(l) -5.43 -0.19 2.39; I(l) -5.43 4.00 2.41"}, "run_times": ["a search for a fragment's layers with the learned potential PET-MAD (102 atoms): 1,970 s on 16 vCPUs (AMD EPYC).", "anneals by molecular dynamics, and relaxations with a learned potential, and not DFT (88 atoms): 87 s on one shared H100.", "relaxations with a learned potential, and not DFT, 2 runs (88 to 89 atoms): 1 s each on one shared H100.", "rev-vdW-DF2 relaxation of a slab in our DFT code, 8 runs (88 to 89 atoms): 58 to 374 s each on 16 vCPUs (AMD EPYC, Intel Xeon).", "rev-vdW-DF2 single point on a slab in our DFT code, with a search for lower electronic states, 3 runs (88 to 89 atoms): 101 to 379 s each on 16 vCPUs (AMD EPYC, Intel Xeon).", "a search for a fragment's poses with the learned potential PET-MAD (85 atoms): 75 s on 16 vCPUs (Intel Xeon).", "a search for a fragment's poses among spectators with the learned potential PET-MAD (89 atoms): 245 s on 16 vCPUs (Intel Xeon).", "r²SCAN+rVV10 single point on a slab in our DFT code, with a search for lower electronic states, 2 runs (88 to 89 atoms): 154 to 188 s each on 16 vCPUs (AMD EPYC).", "optB88-vdW single point on a slab in our DFT code, with a search for lower electronic states, 2 runs (88 to 89 atoms): 77 to 121 s each on 16 vCPUs (AMD EPYC, Intel Xeon).", "RPBE single point on a slab in our DFT code, with a search for lower electronic states, 2 runs (88 to 89 atoms): 53 to 88 s each on 16 vCPUs (AMD EPYC, Intel Xeon).", "rev-vdW-DF2 force constants of an adsorbate by finite differences in our DFT code (89 atoms): 90 s on 16 vCPUs (AMD EPYC)."]}